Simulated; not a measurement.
{"formula": "GdTe", "space_group": "Fm-3m", "property": "Mössbauer parameters", "of": {"nucleus": "155Gd"}, "method": {"name": "r²SCAN+rVV10", "program": "dft", "known_error": "In our tests its isomer shifts missed 17 measured ones by 0.02 mm/s on average, of a range of 0.7."}, "notes": ["The parameters are for atoms at rest. Velocities are for the γ ray of 86.5 keV. The coupling is eQVzz, for the ground level's tabulated quadrupole moment Q of +1270 mb (Stone, IAEA, INDC(NDS)-0833, 2021).", "The isomer shift is against a source in SmPd₃, from the density at the nucleus by a straight line that is fitted to the measured shifts of 17 sites. Thirteen of those sites are in closely related silicides, and none is in an oxide. In our tests on three metals, Vzz was 0.4 to 1.6 times the measured one.", "Spin–orbit coupling is left out, which can move the gradients at and beside Gd and Te. In our tests it moved some heavy elements' by next to nothing, and Bi's in Bi₂Se₃ by over half.", "The gradients are those of the magnetic state, whose order, uneven filling of the orbitals or slight distortion can give a site a gradient or an asymmetry that the structure's symmetry forbids.", "The remaining notes are on the crystal's structure and ground state.", "A real form can lie above another if it is made at high pressure or temperature. DFT can also misrank two forms, as r²SCAN puts rutile above anatase, and hcp Co above bcc."], "caution": "The crystal's structure or ground state is in some doubt; see the notes after the results.", "structure": {"cell": {"a": 6.193}, "sites": [["Gd", "4a", 0, 0, 0], ["Te", "4b", 0.5, 0.5, 0.5]], "relaxed_in": "r²SCAN+rVV10", "starting_structure": "a calculated one from the Materials Project"}, "values": {"sites": {"Gd": {"isomer_shift_mm_per_s": 0.74, "quadrupole_coupling_mm_per_s": -0.32, "Vzz_1e21_V_per_m2": -0.72, "asymmetry": 0, "Vzz_axis": "along ⟨111⟩"}}}, "ground_state": {"method": "r²SCAN+rVV10", "program": "dft", "energy_above_hull_meV_per_atom": 40, "magnetic_order": "antiferromagnetic"}, "notes_on_the_results": {"notes": ["No hyperfine field is given, since in our tests at Eu and Gd its contact part was 3 to 8 times the whole measured field.", "The structure's symmetry would allow no gradient at Gd, but the magnetic order, or a distortion too slight to be shown, breaks that symmetry.", "The remaining notes are on the crystal's structure and ground state.", "The crystal lies 40 meV per atom above another structure of this formula, one from the Materials Project in space group P-6m2.", "In its magnetic order, a distortion strains the crystal by up to 0.3%, which is averaged out in the structure that is given.", "r²SCAN+rVV10 can choose the wrong magnetic order in a metal."]}, "run_times": {"this_property": ["r²SCAN+rVV10 single point with electric field gradients, 2 runs (4 atoms, spin-polarised): 34 s (4,000 k-points) and 58 s (8,788 k-points) on 16 vCPUs (AMD EPYC)."]}}